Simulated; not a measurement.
{"formula": "Pt3CuZn4", "space_group": "I4/mmm", "property": "orbital make-up of the electronic states", "method": {"name": "r²SCAN, with Löwdin's projections of the states", "program": "our DFT code", "known_error": "In our tests on 61 crystals, our DFT code and VASP agreed within 0.05 eV on a centre and 1 point on a share nine times in ten, but another choice of orbitals often changes a share by 10 to 60% of itself, and typically moves a centre by 0.1 eV, or by 0.3 for an early metal's d and 0.7 for a metal's p."}, "notes": ["Our DFT code projects the states on free atoms' orbitals, made orthogonal by Löwdin's method, and our own script averages over energy, so counts and shares are approximate.", "A shell's centre is the mean energy of the middle 80% of its filled states, over all its element's atoms, and its marks are the means around their 10% and 90% points. Its count includes its share of the bonds, so a formally empty shell has one too.", "In our tests against measurement (in arXiv:1505.05245 and arXiv:2007.11150), r²SCAN put the d states of Zn and Cd 1.6 to 3.2 eV too high.", "Energies are from the Fermi level, and states are counted down to −12 eV, or −17 for Zn 3d. A shell may have gaps between its marks, so its centre is a mean and needn't be a level. Weight in a distant band can pull a mark far out, and the centre too.", "Densities of states are of both spins, and are converged to about 5%, except beside narrow peaks and in dips. Those at the Fermi level are averaged over about 0.1 eV, so beside a steep edge they take in its tail.", "These states are calculated without spin–orbit coupling, which would split Pt 5d."], "caution": "Some of these results are doubtful; see the notes after them.", "values": {"filled_shells": {"Pt 5d": {"electrons_per_atom": 9.3, "centre_eV": -3.59, "lower_mark_eV": -6.3, "upper_mark_eV": -1.8}, "Cu 3d": {"electrons_per_atom": 9.8, "centre_eV": -3.19, "lower_mark_eV": -4.5, "upper_mark_eV": -2.3}, "Zn 3d": {"electrons_per_atom": 10.0, "centre_eV": -7.59, "lower_mark_eV": -8.1, "upper_mark_eV": -6.6}}, "states_at_the_fermi_level_per_eV_per_atom": 0.23, "mean_states_per_eV_per_atom_in_ranges_from_the_fermi_level": {"−1.5 to 0 eV": 0.29, "−0.3 to 0 eV": 0.24, "0 to 0.3 eV": 0.23, "0 to 1.5 eV": 0.26}, "shares_at_the_fermi_level_percent": {"Pt 5d": 25, "Cu 3d": 5, "Zn 3d": 2, "the rest": 68}, "states_at_the_fermi_level_per_eV_per_atom_of_its_element": {"Pt 5d": 0.16, "Cu 3d": 0.092, "Zn 3d": 0.008}}, "structure": {"cell": {"a": 3.964, "c": 14.067}, "sites": [["Pt", "2a", 0, 0, 0], ["Pt", "4e", 0, 0, 0.2504], ["Cu", "2b", 0, 0, 0.5], ["Zn", "8g", 0, 0.5, 0.1241]], "relaxed_in": "r²SCAN", "starting_structure": "a calculated one from the Alexandria database"}, "ground_state": {"method": "r²SCAN", "program": "our DFT code", "energy_above_hull_meV_per_atom": 6, "magnetic_order": "none"}, "notes_on_the_results": {"notes": ["Within 1.5 eV of the Fermi level the density of states, per eV and atom and averaged over about 0.1 eV, is highest (0.46) at the lower end of that range. Within 1.5 eV of the Fermi level it is lowest (0.21) at +0.35 eV.", "The rest of the states lies in shells that aren't named, such as most elements' outer s, or in no orbital, as between the atoms. At the Fermi level it is so large that the named shells are a poor description. Most metals' empty p shells aren't projected on, so their neighbours' counts and shares take in part of that weight."]}, "run_times": {"this_property": ["Our DFT code, r²SCAN single point with density of states (8 atoms, 9×9×9 k-mesh, 17×17×17 k-mesh for the density of states): 20 s on 16 vCPUs (AMD EPYC)."]}}